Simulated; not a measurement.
{"formula": "Ca4Pt2Zn3", "space_group": "C2/m", "property": "relaxed structure and formation energy", "method": {"name": "r²SCAN", "program": "our DFT code", "known_error": "On alloys and other crystals with few anions or none in our tests, it missed measured formation enthalpies by 0.05 eV per atom and volumes by 1.5% on average. Its competing phases and elements may have used any of our builds. Put on one zero, their energies agreed within 0.13 meV per atom in nine of ten, but about one magnetic run in fifty ended in another state."}, "notes": ["A learned potential took the relaxation's first steps, and DFT finished it. No distortion of lower symmetry was looked for, except any that an order of spins or orbitals brings, so the crystal may be unstable against one.", "The values with spin–orbit coupling rest on a further run, with no atom moved. All the others leave it out. In our tests on six compounds, our DFT code and VASP differed by 0.01 eV per atom on average in the coupling's effect on the formation energy.", "The hull is built from a list of measured and predicted phases of these elements, in the same method. Most of those were relaxed by a learned potential and then loosely by DFT, which in a few left the potential's cell as it was.", "In our tests the cohesive energies of 22 transition metals missed by 0.4 eV per atom on average, and a compound carries its elements' errors in proportion.", "The states at the Fermi level are averaged over about 0.1 eV.", "A label such as Ca1 counts that element's sites, in the structure's order.", "The formation energy is relative to fcc Ca, fcc Pt and hcp Zn.", "Our list of phases has no other structure of this formula, so none was compared."], "structure": {"cell": {"a": 15.599, "b": 4.116, "c": 6.991, "beta": 108.77}, "sites": [["Ca", "4i", 0.2298, 0, 0.185], ["Ca", "4i", 0.4249, 0, 0.6354], ["Pt", "4i", 0.4018, 0, 0.0521], ["Zn", "2a", 0, 0, 0], ["Zn", "4i", 0.0974, 0, 0.7279]], "relaxed_in": "r²SCAN", "before_relaxation": {"source": "a calculated one from the Alexandria database", "space_group": "C2/m", "cell": {"a": 15.75, "b": 4.136, "c": 7.041, "beta": 108.94}, "sites": [["Ca", "4i", 0.2301, 0, 0.1876], ["Ca", "4i", 0.4261, 0, 0.6399], ["Pt", "4i", 0.3992, 0, 0.0502], ["Zn", "2a", 0, 0, 0], ["Zn", "4i", 0.0985, 0, 0.7214]]}}, "values": {"formation_energy_eV_per_atom": -0.613, "energy_above_hull_meV_per_atom": 57, "cohesive_energy_eV_per_atom": 3.29, "band_gap_eV": 0.0, "states_at_fermi_level_per_eV_per_atom": 0.47, "unenhanced_sommerfeld_coefficient_mJ_per_K2_per_mol_of_atoms": 1.11, "density_g_per_cm3": 5.83, "volume_Å3_per_atom": 23.61, "magnetic_order": "none", "formation_energy_with_spin_orbit_eV_per_atom": -0.598, "band_gap_with_spin_orbit_eV": 0.0, "states_at_fermi_level_with_spin_orbit_per_eV_per_atom": 0.47, "dimensions_of_bonding": 3, "is_polar": false, "nearest_neighbours_Å": {"Pt–Zn": 2.57, "Ca–Pt": 2.88}, "neighbours": {"Ca1": "3 Pt (2 at 3.00 and 1 at 3.11 Å), 4 Zn (1 at 3.20, 2 at 3.29 and 1 at 3.40 Å) and 5 Ca (2 at 3.52, 1 at 3.61 and 2 at 3.69 Å)", "Ca2": "2 Pt at 2.88 and 3.05 Å, 6 Zn (2 at 3.19, 2 at 3.20 and 2 at 3.28 Å) and 4 Ca (1 at 3.45, 1 at 3.61 and 2 at 3.69 Å)", "Pt": "4 Zn (2 at 2.57 and 2 at 2.66 Å) and 5 Ca at 2.88 to 3.11 Å", "Zn1": "4 Pt at 2.66 Å, 2 Zn at 2.79 Å and 6 Ca (4 at 3.19 and 2 at 3.40 Å)", "Zn2": "2 Pt at 2.57 Å, 1 Zn at 2.79 Å and 7 Ca (3 at 3.20, 2 at 3.28 and 2 at 3.29 Å)"}, "shortest_distances_of_other_pairs_Å": {"Pt–Pt": 3.37}, "lowest_mixture_of_other_formulas": [{"formula": "Ca2PtZn", "space_group": "P2_1/m", "share_of_atoms": 0.667, "formation_energy_eV_per_atom": -0.71, "structure_is_from": "OQMD"}, {"formula": "Ca2PtZn3", "space_group": "P6_3/mmc", "share_of_atoms": 0.333, "formation_energy_eV_per_atom": -0.592, "structure_is_by_analogy": true}], "energy_above_that_mixture_meV_per_atom": 57}, "notes_on_the_results": {"notes": ["No lower state came from starting with parallel or opposed spins."]}, "run_times": {"relaxation_and_ground_state": ["The learned potential PET-MAD, first guess at the structure, which DFT may not use (9 atoms): 19 s on 4 vCPUs (AMD EPYC).", "Our DFT code, r²SCAN single point, 3 runs (9 atoms): from 14 s (160 k-points, light settings) to 23 s (48 k-points, spin-polarised) on 4 vCPUs, summing to 53 s.", "Our DFT code, r²SCAN single point, 9 runs: from 9 s (9 atoms, 160 k-points, spin-polarised, light settings) to 22 s (18 atoms, 96 k-points, spin-polarised, light settings) on 16 vCPUs (AMD EPYC), summing to 2.1 min.", "Our DFT code, r²SCAN relaxation (9 atoms, 200 k-points, 6 steps): 16 s on 16 vCPUs (AMD EPYC).", "Our DFT code, r²SCAN single point with band energies (9 atoms, 225 k-points, bands at 282 k-points): 14 s on 16 vCPUs (AMD EPYC).", "Our DFT code, r²SCAN single point with density of states (9 atoms, 135 k-points, 1,080-point k-mesh for the density of states): 10 s on 16 vCPUs (AMD EPYC).", "Our DFT code, r²SCAN+SOC single point with density of states (9 atoms, 135 k-points, 1,080-point k-mesh for the density of states): 56 s on 16 vCPUs (AMD EPYC).", "Together these used 64 vCPU-minutes."]}}